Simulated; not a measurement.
{"formula": "TlCuMnBr6", "space_group": "P312", "property": "band gap", "method": {"name": "HSE06, without phonons or spin–orbit coupling", "program": "dft", "known_error": "In our tests HSE06 left no gap in two magnets that are measured to have one of about 1 eV or more."}, "notes": ["The calculation keeps the crystal's symmetry, so it could miss a gap that needs orbitals or charges to order, or atoms to pair.", "The remaining notes are on the crystal's structure and ground state.", "r²SCAN binds monovalent Cu in halides too weakly against divalent Cu and the metal, by 0.3 to 0.5 eV for each Cu atom in our tests against measurement. So it makes the real CuCl, CuBr and CuI unstable, and halides with less Cu too stable.", "r²SCAN+U+rVV10 can choose the wrong magnetic order, or give one to a crystal that really has none."], "caution": "The crystal's structure or ground state is in some doubt; see the notes after the results.", "structure": {"cell": {"a": 6.69, "c": 6.292}, "sites": [["Tl", "1a", 0, 0, 0], ["Cu", "1d", "1/3", "2/3", 0.5], ["Mn", "1f", "2/3", "1/3", 0.5], ["Br", "6l", 0.3502, -0.0112, 0.2642]], "relaxed_in": "r²SCAN+U+rVV10 (U = 1.7 eV on Mn)", "starting_structure": "a calculated one from the Alexandria database"}, "values": {"band_gap_eV": 0.0, "sizes_of_the_largest_moments_within_atomic_spheres_μB": {"Mn": 4.52, "Cu": 0.11}}, "ground_state": {"method": "r²SCAN+U+rVV10", "program": "dft", "energy_above_hull_meV_per_atom": 70, "band_gap_eV": 0.0, "band_gap_with_spin_orbit_eV": 0.0, "magnetic_order": "ferromagnetic"}, "notes_on_the_results": {"notes": ["The valence and conduction bands overlap, by at least 0.48 eV.", "Neither spin has a gap at the Fermi level in HSE06.", "The remaining notes are on the crystal's structure and ground state.", "The crystal comes out as a metal with its U, which suits insulators: a U favours moments, and an order of charges or orbitals that would open a gap can be missed."]}, "run_times": {"this_property": ["HSE06 single point with band energies, 2 runs (9 atoms, 80 k-points, bands at 7 k-points, spin-polarised): 47 s to 2.7 min each on 16 vCPUs.", "PBEsol+U single point, 2 runs (9 atoms, 12 k-points, spin-polarised): 7 to 8 s each on 4 vCPUs (Intel Xeon).", "PBEsol+U search for the lowest filling of the orbitals (9 atoms, 12 k-points, spin-polarised, light settings): 7 s on 4 vCPUs (Intel Xeon).", "Together these used 57 vCPU-minutes."]}}